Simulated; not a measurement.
{"formula": "TlCuPSe3", "space_group": "P2_1/c", "property": "refractive index and optical absorption", "method": {"name": "r²SCAN by independent particles, moved to HSE06's gap, without excitons, local fields, phonons or spin–orbit coupling", "program": "dft", "known_error": "In our tests on 54 crystals with direct gaps over 1.2 eV, it missed the refractive index measured below the gap by 3% on average, while Abbe numbers were about a quarter too high, and absorption near the edge was often only half the measured."}, "notes": ["Local fields, which are strong in a molecule or a molecular ion, would lower the index most along its bonds, and can halve the birefringence. If p, d or f levels of Tl form a band edge, spin–orbit coupling mixes them, which can brighten a weak or forbidden transition, though not one that parity forbids, and can shrink the spread between polarisations.", "The onsets share the error of HSE06's gap. In our tests on 56 compounds of Tl, Pb or Bi, HSE06 without spin–orbit coupling missed the measured gap by 0.5 eV on average, and was usually too wide.", "The remaining notes are on the crystal's structure and ground state.", "r²SCAN puts Cu's and Ag's filled d levels too high, so such a compound's gap is typically 0.6 to 1.1 eV too narrow, and can close.", "With spin–orbit coupling a gap in r²SCAN is usually too narrow, so it needn't be nearer the real one than the gap without."], "caution": "Some of these results are doubtful; see the notes after them.", "values": {"refractive_index_at_long_wavelengths": 2.79, "electronic_permittivity": 7.77, "refractive_index_at_589_nm": 3.13, "refractive_index_at_589_nm_by_polarisation": {"along b": 3.06, "at 51° from a": 3.08, "at 10° from c": 3.25}, "birefringence_at_long_wavelengths": 0.155, "birefringence_at_589_nm": 0.19, "abbe_number": null, "onset_of_direct_absorption_at_1_per_μm_eV": 2.59, "onset_above_band_gap_eV": 0.08, "onset_of_direct_absorption_at_10_per_μm_eV": 2.75, "direct_absorption_at_589_nm_per_μm": 0, "efficiency_of_an_ideal_solar_cell_0.5_μm_thick_by_direct_absorption_percent": 10.9}, "structure": {"cell": {"a": 7.634, "b": 9.256, "c": 11.476, "beta": 130.62}, "sites": [["Tl", "4e", 0.2149, 0.032, 0.2537], ["Cu", "4e", 0.4162, 0.164, 0.734], ["P", "4e", 0.426, 0.6019, 0.4297], ["Se", "4e", 0.1763, 0.5259, 0.1931], ["Se", "4e", 0.27, 0.2226, 1.0064], ["Se", "4e", 0.2707, 0.7236, 0.5093]], "relaxed_in": "r²SCAN", "starting_structure": "a measured one from the Crystallography Open Database"}, "ground_state": {"method": "r²SCAN", "program": "dft", "energy_above_hull_meV_per_atom": 0, "magnetic_order": "none"}, "notes_on_the_results": {"notes": ["Every transition is moved up by 0.48 eV, which makes the least direct gap 2.51 eV, as in HSE06. That is also its band gap.", "The transition across r²SCAN's least direct gap, at Γ, is forbidden or nearly so: its Kane energy 2|p|²/m is under 0.01 eV. The first transition at that point whose mean Kane energy is 1 eV or more lies 0.79 eV higher.", "Some polarisation reaches 1 per μm at 2.55 eV, and at 2.65 eV all of them do, a spread of 0.10 eV. The first polarisation lies along b and the last at 52° from a, 90° apart.", "Up to 10 eV, the mean ε₂, smoothed by 0.1 eV, has peaks of 11 at 3.8 eV and 10 at 5.4 eV.", "The mean index rises by 0.4618 from 656 to 486 nm, for an Abbe number of 4.6, which doesn't count, since the crystal absorbs at or near those wavelengths.", "Sunlight (AM1.5G) offers 6.0 mA/cm² above the band gap of 2.51 eV, of which a film 500 nm thick on a mirror, with no reflection at its front, absorbs 5.3. With only the radiative loss of a perfect absorber with that gap, a film's efficiency would be 10.9%.", "Spin–orbit coupling, which is left out, narrows the least direct gap by 0.37 eV, and may move the onsets by as much. A solar cell's efficiency could be far from this one.", "The remaining notes are on the crystal's structure and ground state.", "The ground state's band edges weren't searched for again with spin–orbit coupling, so its gap with that may be too wide."]}, "run_times": {"this_property": ["HSE06 single point with band energies (24 atoms, 3×3×3 k-mesh, bands at 9 k-points): 64 s on 32 vCPUs (Intel Xeon).", "r²SCAN single point with independent-particle optics (24 atoms, 36 k-points, 281 bands, k·p interpolation between the k-points): 47 s on 16 vCPUs (AMD EPYC).", "r²SCAN single point with independent-particle optics (24 atoms, 36 k-points, 1 k-point for the optics, 42 empty bands): 19 s on 16 vCPUs (AMD EPYC).", "Together these used 52 vCPU-minutes."]}}